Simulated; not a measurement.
{"property": "core-level binding energies and their shifts (XPS)", "surface": "Ir(111), with a quarter layer of O in fcc hollows (2×2)", "species": "PH3 (phosphine), after a reaction on the surface. It is split into HP (bonded to the surface's Ir and O), OH (with O from the slab, with no bond to the surface) and H (bonded to the surface's Ir). Within the adsorbate 2 P–H bonds opened. Within the slab 3 Ir–O bonds opened.", "structure_from": "r²SCAN+rVV10 in our DFT code relaxed it, after a search with a learned potential. That search was for the whole adsorbate and met this product on the way, so other products may lie lower, and the barrier to it wasn't calculated. In that functional it lies at -3.59 eV from the clean slab and the free adsorbate.", "series": ["Core levels of the products of the adsorption of the hydrides of Si, P, S and Cl on Ir(111), with a quarter layer of O in fcc hollows (2×2), changing the element", "Core levels of the products of the adsorption of the hydrides of group 15 on Ir(111), with a quarter layer of O in fcc hollows (2×2), changing the element", "Core levels of the products of the adsorption of the compounds MH3 on Ir(111), with a quarter layer of O in fcc hollows (2×2), changing the central atom M", "Core levels of the products of the adsorption of PH3 on metals with adsorbed O, changing the metal, with its usual cover of O"], "slab": "The slab was cut from the bulk crystal, with 4 atomic layers. The lowest 2 are held at the bulk's places. Here its cell has 64 Ir, 4 O, P and 3 H in all, on 1.02 nm², which makes 0.98 of the added species per nm².", "definition": "A binding energy is the energy that takes one electron out of that atom's core shell, with the other electrons relaxed and the nuclei held, as in the main line of an X-ray photoelectron spectrum (XPS). It counts from the Fermi level. For a shift from a gas, the clean face's work function is added. A shift is this line less the other, so that a positive one is a higher binding energy. Its initial-state part is the change in the depth of the shell's Kohn–Sham level without a hole, and its final-state part is the rest, which is negative where the hole is better screened. Satellites, multiplets and vibrations are left out.", "method": "Plane-wave PAW DFT in VASP 6.6.1, in r²SCAN, RPBE and PBEsol, all on that one structure, with a cutoff of 450 eV, real-space projectors, Gaussian smearing of 0.15 eV, a shifted 3×3 mesh, and the Coulomb kernel cut off across the vacuum. The PAW files are Ir, O, P_GW and H. Each energy is the difference of two self-consistent total energies, with and without the hole (ΔSCF). The hole is spherical and has no spin, and the rest of the core is frozen. The runs have no spin. The electron goes to the Fermi level. Our own classical correction, for a charge and its mirror image with the calculated dipole, takes out the repulsion of the hole's periodic images. Charges are Bader's, from critic2, and count the hole's own. They're only a rough guide to a shift, since a hole makes its atom's basin swell, and the border between two atoms of one element moves easily. So a species' gain of Bader electrons overstates what the hole draws from the slab, most of all where its atom is bonded to the surface. A bond here is a distance within about 0.4 Å of the sum of two covalent radii.", "scale": "The calculation gives only differences, so each functional is made to match one measured line of each element, which no shift depends on: P 2p3/2 at 137.04 eV in PH3 gas (our estimate from the 136.87 eV of Perry et al., 1974, on a later calibration); Ir 4f7/2 at 60.8 eV from the Fermi level in iridium (as given by the X-Ray Data Booklet); O 1s at 539.9 eV in H2O gas (as given by Ozaki et al., 2016).", "known_errors": "Our lab check was on faces of metals, clean and with atoms or small molecules. r²SCAN missed 19 measured shifts of the substrate's own top atoms by 0.07 eV on average, or 20% of their mean size (RPBE by 0.06 eV and PBEsol by 0.06 eV), and by 0.1 at most, and had the right sign in 15 of the 15 of 0.2 eV or more. It missed 34 binding energies by 0.20 eV on average, or 0.05% (RPBE by 0.26 eV and PBEsol by 0.27 eV), and by 0.7 at most. In a change of those from one species or surface to another it missed by 0.29 eV, or 23% of the changes' mean size. That met our own marks. It had no case like this one, with such a species on this sort of substrate, so these values' errors may be larger. On the molecules by which we chose the PAW files, r²SCAN's shifts differed on average from those of all-electron PySCF, whose whole core relaxes, by 0.25 eV for P (7%; 6 molecules; 0.10 eV in the final-state part alone) and 0.03 eV for O (2%; 8 molecules; 0.05 eV in the final-state part alone). No all-electron calculation has tested the frozen core of Ir. In tests on Al, Cu or Ru, a line moved by 0.02 eV on average and 0.07 at most with the holes twice as far apart, at the same coverage (6 holes, in PBEsol); by 0.01 eV on average and 0.02 at most with a finer k-mesh (6 holes, in PBEsol); by 0.04 eV on average and 0.14 at most with a cutoff of 600 eV and exact projectors (6 holes, in r²SCAN). At the top of a tall species the holes' distance moved one by 0.11 eV. No thicker slab of a metal was tested. No shift of a surface species from a free molecule was checked against measurements, and such a one also has the error of the face's vacuum level. The lines are for this coverage, and include the field of the species in the other cells. In three PBEsol tests outside metals, a quarter of the coverage moved a line by 0.14 to 0.37 eV, or 14 to 27% of the species' change to the vacuum level. A line also depends on its structure: bonds 0.02 Å shorter moved one molecule's Hf 4f by 0.22 eV.", "substrate": {"about": "Its own lines are of a hole in a supercell of 64 atoms of the bulk crystal, at the slab's calculated lattice. The scales' crystals have lattices of their own, so even a pure metal's line can differ a little from the one that sets its scale.", "binding_energy_eV": {"Ir 4f7/2": {"r²SCAN": 60.81, "RPBE": 60.81, "PBEsol": 60.81}}, "clean_face's_work_function_eV": {"r²SCAN": 5.71, "RPBE": 5.47, "PBEsol": 5.73}, "work_function_with_the_species_in_r²SCAN_eV": 5.42}, "lines": [{"line": "P 2p3/2", "atom": "P1", "which_is": "P in HP, bonded to H, and to O and 2 Ir of the surface", "atoms_like_it_with_itself": 1, "bond_lengths_ang": {"H": [1.41], "surface O": [1.61], "surface Ir": [2.22, 2.26]}, "height_over_the_clean_face's_outermost_heavy_atom_ang": 0.7, "binding_energy_eV": {"r²SCAN": 130.74, "RPBE": 130.74, "PBEsol": 130.74}, "shifts": [{"from": "free PH3's P bonded to 3 H", "eV": {"r²SCAN": -0.59, "RPBE": -0.83, "PBEsol": -0.57}, "initial-state_part_in_r²SCAN_eV": 3.16, "final-state_part_in_r²SCAN_eV": -3.75}], "in_r²SCAN": {"bader_charge_without_and_with_the_hole_e": [1.61, 0.72], "species'_gain_of_bader_electrons_with_the_hole": 1.35, "correction_for_the_hole's_images_already_included_eV": -0.01}}, {"line": "Ir 4f7/2", "atom": "Ir2", "which_is": "surface Ir bonded to H and 9 Ir, and to P of the species", "atoms_like_it_with_itself": 1, "bond_lengths_ang": {"H": [1.72], "Ir": "2.69 to 2.83", "species P": [2.26]}, "height_over_the_clean_face's_outermost_heavy_atom_ang": -1.1, "binding_energy_eV": {"r²SCAN": 60.81, "RPBE": 60.8, "PBEsol": 60.77}, "shifts": [{"from": "the substrate's own line", "eV": {"r²SCAN": 0.0, "RPBE": -0.01, "PBEsol": -0.04}, "initial-state_part_in_r²SCAN_eV": -0.22, "final-state_part_in_r²SCAN_eV": 0.22}], "in_r²SCAN": {"bader_charge_without_and_with_the_hole_e": [-0.1, -0.25], "correction_for_the_hole's_images_already_included_eV": 0.0}}, {"line": "O 1s", "atom": "O3", "which_is": "surface O bonded to H, and to P of the species", "atoms_like_it_with_itself": 1, "bond_lengths_ang": {"H": [0.97], "species P": [1.61]}, "height_over_the_clean_face's_outermost_heavy_atom_ang": 1.8, "binding_energy_eV": {"r²SCAN": 531.96, "RPBE": 531.96, "PBEsol": 531.97}, "in_r²SCAN": {"bader_charge_without_and_with_the_hole_e": [-1.38, -0.89], "correction_for_the_hole's_images_already_included_eV": -0.04}}, {"line": "Ir 4f7/2", "atom": "Ir4", "which_is": "surface Ir bonded to H and 9 Ir", "atoms_like_it_with_itself": 1, "bond_lengths_ang": {"H": [1.84], "Ir": "2.68 to 2.77"}, "height_over_the_clean_face's_outermost_heavy_atom_ang": -1.2, "binding_energy_eV": {"r²SCAN": 60.19, "RPBE": 60.21, "PBEsol": 60.21}, "shifts": [{"from": "the substrate's own line", "eV": {"r²SCAN": -0.62, "RPBE": -0.6, "PBEsol": -0.59}, "initial-state_part_in_r²SCAN_eV": -0.65, "final-state_part_in_r²SCAN_eV": 0.03}], "in_r²SCAN": {"bader_charge_without_and_with_the_hole_e": [-0.03, -0.19], "correction_for_the_hole's_images_already_included_eV": 0.0}}, {"line": "Ir 4f7/2", "atom": "Ir5", "which_is": "surface Ir bonded to 9 Ir, and to P of the species", "atoms_like_it_with_itself": 1, "bond_lengths_ang": {"Ir": "2.72 to 2.78", "species P": [2.22]}, "height_over_the_clean_face's_outermost_heavy_atom_ang": -1.2, "binding_energy_eV": {"r²SCAN": 60.54, "RPBE": 60.53, "PBEsol": 60.52}, "shifts": [{"from": "the substrate's own line", "eV": {"r²SCAN": -0.27, "RPBE": -0.28, "PBEsol": -0.29}, "initial-state_part_in_r²SCAN_eV": -0.47, "final-state_part_in_r²SCAN_eV": 0.2}], "in_r²SCAN": {"bader_charge_without_and_with_the_hole_e": [-0.15, -0.3], "correction_for_the_hole's_images_already_included_eV": 0.0}}], "agreement_of_the_functionals": {"shifts_whose_sign_they_agree_on": 3, "shifts_whose_sign_they_disagree_on": 0, "other_shifts_within_0.1_eV_of_zero_in_one_or_more": 1, "their_mean_span": "0.09 eV, or 24% of the shifts' mean size"}, "clean_face's_top_atoms'_binding_energies_in_r²SCAN_eV": ["O bonded to 3 Ir, 0.0 Å deep: 530.22", "Ir bonded to O and 9 Ir, 1.2 Å deep: 60.71", "Ir bonded to 9 Ir, 1.3 Å deep: 60.08", "Ir bonded to 12 Ir, 3.4 Å deep: 60.88"], "structure": {"about": "In Å, with z along the outward normal. The atoms with lines are numbered, and the rest of the species and the slab's nearest atoms follow.", "cell_ang": [[10.844, 0.0, 0.0], [-5.422, 9.391, 0.0], [0.0, 0.0, 20.0]], "atoms": ["P1 0.00 0.00 0.00", "Ir2 -0.73 -1.28 -1.72", "O3 1.00 -0.56 1.13", "Ir4 -2.07 -3.61 -1.90", "Ir5 0.62 1.07 -1.85", "H -0.94 0.53 0.90", "H 1.80 -0.96 0.74", "H -1.46 -2.41 -0.64", "Ir -0.74 -2.82 -4.09", "Ir -2.09 -5.17 -4.10", "Ir 0.64 -3.65 -1.94", "Ir -3.44 -2.83 -4.11", "Ir 3.34 1.05 -1.87", "Ir 1.92 3.47 -1.86", "Ir -0.70 -5.95 -1.87", "Ir 0.61 -0.48 -4.09", "Ir -0.70 3.47 -1.86", "Ir 1.97 1.86 -4.10", "Ir 2.02 -1.28 -1.94", "Ir -4.81 -3.66 -1.86", "Ir -0.73 1.86 -4.10", "Ir -3.48 -1.22 -1.88", "Ir -2.16 1.08 -1.89", "Ir -2.09 -0.48 -4.06", "O -2.09 2.69 -0.61", "O -2.10 -6.73 -0.62", "O -4.83 -2.07 -0.60"]}, "run_times": ["the ground state of a slab in VASP, in PBEsol and then RPBE and then r²SCAN (72 atoms): 1,938 s on 16 vCPUs (AMD EPYC).", "a core hole of a slab in VASP, in PBEsol and then RPBE and then r²SCAN, 5 runs (72 atoms): 1,852 to 2,734 s each on 16 vCPUs (AMD EPYC, Intel Xeon)."]}